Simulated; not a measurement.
{"series": "Responses to fields and strains: AlN with n Ca on cation sites and n Zr on cation sites, in a cell of 48 formula units, as a film at -2% strain", "what_changes": "the number n", "about": "These values are gathered from the members' own records, and the series may have further members that aren't given here. A pair of members is compared in the methods that have both. The methods disagree on it if two put it in opposite orders, each by more than any stated margin, and it's otherwise too close to tell if one is within that margin. Signs are counted likewise. A percentage is null where the mean size is within the margin. Agreement between methods doesn't show that they're right.", "quantities": [{"quantity": "the wurtzite phase's static permittivity along c", "methods_and_checks": ["DFT, for one domain at 0 K, from structures that the learned potential PET-MAD proposed. Each functional has its own relaxations. Against measurements, the static permittivity of stress-free cells in r²SCAN+rVV10 had errors of −35 to +15% (9 values) in AlN and its alloys."], "members": [{"member": "n = 0 (Al48N48)", "r²SCAN+rVV10": 8.81, "r²SCAN": 8.84, "PBEsol": 9.41, "LDA": 9.16}, {"member": "n = 4 (Al40Ca4Zr4N48)", "r²SCAN+rVV10": 10.77, "r²SCAN": 10.82, "PBEsol": 11.51, "LDA": 11.25}, {"member": "n = 8 (Al32Ca8Zr8N48)", "r²SCAN+rVV10": 12.36, "r²SCAN": 12.49, "PBEsol": 13.08, "LDA": 12.77}], "agreement": {"margin": 0.05, "all methods": {"on_each_member's_sign": {"agree": 3, "disagree": 0}, "on_each_pair's_order": {"agree": 3, "disagree": 0}}, "r²SCAN against r²SCAN+rVV10": {"on_each_member's_sign": {"agree": 3, "disagree": 0}, "on_each_pair's_order": {"agree": 3, "disagree": 0}, "mean_difference": 0.07, "mean_absolute_difference_as_percent_of_the_mean_size": 0.7, "mean_absolute_difference_in_changes_between_members_as_percent_of_their_mean_size": 2.8}, "PBEsol against r²SCAN+rVV10": {"on_each_member's_sign": {"agree": 3, "disagree": 0}, "on_each_pair's_order": {"agree": 3, "disagree": 0}, "mean_difference": 0.687, "mean_absolute_difference_as_percent_of_the_mean_size": 6.4, "mean_absolute_difference_in_changes_between_members_as_percent_of_their_mean_size": 3.9}, "LDA against r²SCAN+rVV10": {"on_each_member's_sign": {"agree": 3, "disagree": 0}, "on_each_pair's_order": {"agree": 3, "disagree": 0}, "mean_difference": 0.413, "mean_absolute_difference_as_percent_of_the_mean_size": 3.9, "mean_absolute_difference_in_changes_between_members_as_percent_of_their_mean_size": 3.7}}}, {"quantity": "the wurtzite phase's e33, in C/m²", "methods_and_checks": ["DFT, for one domain at 0 K, from structures that the learned potential PET-MAD proposed. Each functional has its own relaxations. Against measurements, the constants e of stress-free cells in r²SCAN+rVV10 had errors of −13 to +24% (14 values) in AlN and its alloys."], "members": [{"member": "n = 0 (Al48N48)", "r²SCAN+rVV10": 1.18, "r²SCAN": 1.13, "PBEsol": 1.24, "LDA": 1.3}, {"member": "n = 4 (Al40Ca4Zr4N48)", "r²SCAN+rVV10": 1.27, "r²SCAN": 1.23, "PBEsol": 1.35, "LDA": 1.42}, {"member": "n = 8 (Al32Ca8Zr8N48)", "r²SCAN+rVV10": 1.36, "r²SCAN": 1.27, "PBEsol": 1.43, "LDA": 1.56}], "agreement": {"margin": 0.015, "all methods": {"on_each_member's_sign": {"agree": 3, "disagree": 0}, "on_each_pair's_order": {"agree": 3, "disagree": 0}}, "r²SCAN against r²SCAN+rVV10": {"on_each_member's_sign": {"agree": 3, "disagree": 0}, "on_each_pair's_order": {"agree": 3, "disagree": 0}, "mean_difference": -0.06, "mean_absolute_difference_as_percent_of_the_mean_size": 4.7, "mean_absolute_difference_in_changes_between_members_as_percent_of_their_mean_size": 27.8}, "PBEsol against r²SCAN+rVV10": {"on_each_member's_sign": {"agree": 3, "disagree": 0}, "on_each_pair's_order": {"agree": 3, "disagree": 0}, "mean_difference": 0.07, "mean_absolute_difference_as_percent_of_the_mean_size": 5.5, "mean_absolute_difference_in_changes_between_members_as_percent_of_their_mean_size": 11.1}, "LDA against r²SCAN+rVV10": {"on_each_member's_sign": {"agree": 3, "disagree": 0}, "on_each_pair's_order": {"agree": 3, "disagree": 0}, "mean_difference": 0.157, "mean_absolute_difference_as_percent_of_the_mean_size": 12.3, "mean_absolute_difference_in_changes_between_members_as_percent_of_their_mean_size": 44.4}}}, {"quantity": "the wurtzite phase's d33 with its plane clamped, in pm/V", "methods_and_checks": ["DFT, for one domain at 0 K, from structures that the learned potential PET-MAD proposed. Each functional has its own relaxations. Against measurements, the constants d of stress-free cells in r²SCAN+rVV10 had errors of −22 to +28% (9 values) in AlN and its alloys."], "members": [{"member": "n = 0 (Al48N48)", "r²SCAN+rVV10": 2.65, "r²SCAN": 2.56, "PBEsol": 3.0, "LDA": 3.0}, {"member": "n = 4 (Al40Ca4Zr4N48)", "r²SCAN+rVV10": 3.79, "r²SCAN": 3.66, "PBEsol": 4.34, "LDA": 4.38}, {"member": "n = 8 (Al32Ca8Zr8N48)", "r²SCAN+rVV10": 5.25, "r²SCAN": 4.89, "PBEsol": 5.91, "LDA": 6.21}], "agreement": {"margin": 0.05, "all methods": {"on_each_member's_sign": {"agree": 3, "disagree": 0}, "on_each_pair's_order": {"agree": 3, "disagree": 0}}, "r²SCAN against r²SCAN+rVV10": {"on_each_member's_sign": {"agree": 3, "disagree": 0}, "on_each_pair's_order": {"agree": 3, "disagree": 0}, "mean_difference": -0.193, "mean_absolute_difference_as_percent_of_the_mean_size": 5.0, "mean_absolute_difference_in_changes_between_members_as_percent_of_their_mean_size": 10.4}, "PBEsol against r²SCAN+rVV10": {"on_each_member's_sign": {"agree": 3, "disagree": 0}, "on_each_pair's_order": {"agree": 3, "disagree": 0}, "mean_difference": 0.52, "mean_absolute_difference_as_percent_of_the_mean_size": 13.3, "mean_absolute_difference_in_changes_between_members_as_percent_of_their_mean_size": 11.9}, "LDA against r²SCAN+rVV10": {"on_each_member's_sign": {"agree": 3, "disagree": 0}, "on_each_pair's_order": {"agree": 3, "disagree": 0}, "mean_difference": 0.633, "mean_absolute_difference_as_percent_of_the_mean_size": 16.3, "mean_absolute_difference_in_changes_between_members_as_percent_of_their_mean_size": 23.5}}}, {"quantity": "the wurtzite phase's thickness coupling kt², in %", "methods_and_checks": ["DFT, for one domain at 0 K, from structures that the learned potential PET-MAD proposed. Each functional has its own relaxations. Against measurements, the coupling of stress-free cells in r²SCAN+rVV10 had errors of −4 to +94% (7 values) in AlN and its alloys."], "members": [{"member": "n = 0 (Al48N48)", "r²SCAN+rVV10": 3.9, "r²SCAN": 3.6, "PBEsol": 4.3, "LDA": 4.6}, {"member": "n = 4 (Al40Ca4Zr4N48)", "r²SCAN+rVV10": 4.8, "r²SCAN": 4.5, "PBEsol": 5.4, "LDA": 5.9}, {"member": "n = 8 (Al32Ca8Zr8N48)", "r²SCAN+rVV10": 6.1, "r²SCAN": 5.3, "PBEsol": 6.8, "LDA": 7.9}], "agreement": {"margin": 0.15, "all methods": {"on_each_member's_sign": {"agree": 3, "disagree": 0}, "on_each_pair's_order": {"agree": 3, "disagree": 0}}, "r²SCAN against r²SCAN+rVV10": {"on_each_member's_sign": {"agree": 3, "disagree": 0}, "on_each_pair's_order": {"agree": 3, "disagree": 0}, "mean_difference": -0.467, "mean_absolute_difference_as_percent_of_the_mean_size": 9.5, "mean_absolute_difference_in_changes_between_members_as_percent_of_their_mean_size": 22.7}, "PBEsol against r²SCAN+rVV10": {"on_each_member's_sign": {"agree": 3, "disagree": 0}, "on_each_pair's_order": {"agree": 3, "disagree": 0}, "mean_difference": 0.567, "mean_absolute_difference_as_percent_of_the_mean_size": 11.5, "mean_absolute_difference_in_changes_between_members_as_percent_of_their_mean_size": 13.6}, "LDA against r²SCAN+rVV10": {"on_each_member's_sign": {"agree": 3, "disagree": 0}, "on_each_pair's_order": {"agree": 3, "disagree": 0}, "mean_difference": 1.2, "mean_absolute_difference_as_percent_of_the_mean_size": 24.3, "mean_absolute_difference_in_changes_between_members_as_percent_of_their_mean_size": 50.0}}}, {"quantity": "the wurtzite phase's C33, in GPa", "methods_and_checks": ["DFT, for one domain at 0 K, from structures that the learned potential PET-MAD proposed. Each functional has its own relaxations. Against measurements, the stiffness of stress-free cells in r²SCAN+rVV10 had errors of −16 to +14% (19 values) in AlN and its alloys."], "members": [{"member": "n = 0 (Al48N48)", "r²SCAN+rVV10": 444.0, "r²SCAN": 443.0, "PBEsol": 412.0, "LDA": 432.0}, {"member": "n = 4 (Al40Ca4Zr4N48)", "r²SCAN+rVV10": 336.0, "r²SCAN": 335.0, "PBEsol": 311.0, "LDA": 324.0}, {"member": "n = 8 (Al32Ca8Zr8N48)", "r²SCAN+rVV10": 260.0, "r²SCAN": 260.0, "PBEsol": 242.0, "LDA": 251.0}], "agreement": {"margin": 1.5, "all methods": {"on_each_member's_sign": {"agree": 3, "disagree": 0}, "on_each_pair's_order": {"agree": 3, "disagree": 0}}, "r²SCAN against r²SCAN+rVV10": {"on_each_member's_sign": {"agree": 3, "disagree": 0}, "on_each_pair's_order": {"agree": 3, "disagree": 0}, "mean_difference": -0.667, "mean_absolute_difference_as_percent_of_the_mean_size": 0.2, "mean_absolute_difference_in_changes_between_members_as_percent_of_their_mean_size": 0.5}, "PBEsol against r²SCAN+rVV10": {"on_each_member's_sign": {"agree": 3, "disagree": 0}, "on_each_pair's_order": {"agree": 3, "disagree": 0}, "mean_difference": -25.0, "mean_absolute_difference_as_percent_of_the_mean_size": 7.2, "mean_absolute_difference_in_changes_between_members_as_percent_of_their_mean_size": 7.6}, "LDA against r²SCAN+rVV10": {"on_each_member's_sign": {"agree": 3, "disagree": 0}, "on_each_pair's_order": {"agree": 3, "disagree": 0}, "mean_difference": -11.0, "mean_absolute_difference_as_percent_of_the_mean_size": 3.2, "mean_absolute_difference_in_changes_between_members_as_percent_of_their_mean_size": 1.6}}}]}